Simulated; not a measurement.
{"formula": "MnNb4C2S4", "space_group": "P2/m", "property": "magnetic ground state among collinear orders", "method": {"name": "r²SCAN", "program": "dft", "known_error": "On metals of V to Ni other than oxides and halides in our tests, it told rightly whether a magnet has a net moment or is an antiferromagnet in 82 of 96, made strong magnets' net moments 14% too large on average, and gave moments to 13 of 22 that have no magnetic order. Its competing phases and elements may have used any of our builds. Put on one zero, their energies agreed within 0.13 meV per atom in nine of ten, but about one magnetic run in fifty ended in another state."}, "notes": ["The moments are spins alone, and a site's is that within a sphere whose radius is about 0.4 of its atom's shortest bond.", "Plain r²SCAN's moments in the antiferromagnetic metals that we tested were about right where the measured ones are large, but 1 to 2 μB too high where those are about 2 μB or less. Plain r²SCAN also gives moments, small or large, to many metals that have no magnetic order."], "caution": "Some of these results are doubtful; see the notes after them.", "values": {"magnetic_order": "antiferromagnetic", "kind_of_order_is_decided_in_this_method": true, "net_moment_μB_per_formula_unit": 0.0, "site_moments_μB": {"Mn": [4.13, -4.13]}, "list_of_orders": [{"order": "spins opposed in all of the Mn–Mn pairs at 3.35 Å, all at 5.78 Å and all at 8.98 Å", "energy_meV_per_magnetic_atom": -36}, {"order": "the ground state's order (spins opposed in all of the Mn–Mn pairs at 3.35 Å, none at 5.78 Å and none at 8.98 Å)", "energy_meV_per_magnetic_atom": -34}, {"order": "spins opposed in all of the Mn–Mn pairs at 3.35 Å, all at 5.78 Å and none at 8.98 Å", "energy_meV_per_magnetic_atom": -34}, {"order": "spins opposed in all of the Mn–Mn pairs at 3.35 Å, none at 5.78 Å and all at 8.98 Å", "energy_meV_per_magnetic_atom": -33}, {"order": "parallel spins", "energy_meV_per_magnetic_atom": 0}]}, "structure": {"cell": {"a": 5.783, "b": 3.345, "c": 8.969, "beta": 101.88}, "sites": [["Mn", "1a", 0, 0, 0], ["Nb", "2m", 0.1191, 0, 0.3721], ["Nb", "2n", 0.3674, 0.5, 0.6283], ["C", "1f", 0, 0.5, 0.5], ["C", "1g", 0.5, 0, 0.5], ["S", "2m", 0.272, 0, 0.8182], ["S", "2n", 0.2333, 0.5, 0.1808]], "relaxed_in": "r²SCAN", "starting_structure": "a calculated one from the Materials Project"}, "ground_state": {"method": "r²SCAN", "program": "dft", "energy_above_hull_meV_per_atom": 11}, "notes_on_the_results": {"notes": ["By their coarse meshes of k-points, the list's energies can be several meV off.", "Spins are opposed in all of the Mn–Mn pairs at 3.35 Å. The spins form alternating (010) layers, 3.3 Å apart.", "This is the lowest state found from ten collinear starts. The list's distances and energies, per Mn, are from rougher runs with fewer k-points, on the structure relaxed from parallel spins. With the two compared states relaxed and with the full k-points, this state lies 30 meV per Mn below parallel spins. The order that is lowest in the list ends 0.1 meV per Mn above this one. The list leaves out further states, from −16.3 up."]}}